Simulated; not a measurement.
{"formula": "Ca5(BO3)3F", "space_group": "Cm", "property": "point defect", "of": {"defect": "Ca vacancy", "site": ["Ca", "4b", 0.112, 0.3824, 0.2933]}, "method": {"name": "r²SCAN supercell at one k-point, searched from several starting structures in PBEsol, corrected for its size, and set against HSE06's band edges", "program": "VASP 6.6.1, with our DFT code for the band edges and the permittivity, and pydefect 0.10.1 for the correction", "known_error": "This sort of defect wasn't checked systematically, but donors' levels deeper than 0.1 eV were 0.4 eV from measured ones on average, and anion vacancies' 0.6 eV, and localised holes were up to 0.8 eV too deep; formation energies were 0.5 eV off for Schottky and Frenkel pairs, nearly all in halides, and a like calculation of neutral oxygen vacancies was 0.8 eV off."}, "notes": ["Each charge's spin was chosen at a k-point that splits degenerate levels, and in PBEsol unless another came close there, so a higher one may be the true one. Only the nearest neighbours are listed, so longer bonds may be left out. HSE06 often makes so wide a gap too narrow, by a few tenths of an eV or, in the widest, by over 2 eV, so levels may lie further from one edge or both than is given, and one just inside the true gap may be missed. The edges' error also passes into the formation energies of charged states, and of those with a shallow or localised carrier.", "The remaining notes are on the crystal's structure and ground state.", "The gap in r²SCAN is typically 20 to 30% too narrow, by our tests."], "caution": "Some of these results are doubtful; see the notes after them.", "values": {"host_band_gap_eV": 6.04, "stable_charges": null, "transition_levels": [{"charges": "0/-1", "above_valence_band_eV": null, "below_conduction_band_eV": null}, {"charges": "-1/-2", "above_valence_band_eV": 1.93, "below_conduction_band_eV": 4.11, "kind": "hole localised at the defect"}], "formation_energy_with_fermi_level_at_valence_band_top_eV": {"+2": 2.83, "+1": 2.96, "0": null, "-1": 4.35, "-2": 6.29}, "formation_energy_with_fermi_level_in_mid_gap_eV": 0.24, "growth_for_these_energies": {"favours_the_defect": "most", "chemical_potentials_from_elements_at_0_K_eV": {"Ca": -5.91}, "in_equilibrium_with": ["O₂ gas at 1000 K and 1 bar", "solid Ca₃(BO₃)₂ from the Materials Project", "solid Ca₂B₂O₅ from the Materials Project"]}, "opposite_growth": {"chemical_potentials_from_elements_at_0_K_eV": {"Ca": -1.54}, "in_equilibrium_with": ["solid Ca₃(BO₃)₂ from the Materials Project", "solid CaB₆ from the Materials Project", "solid CaO from the Materials Project"], "adds_to_formation_energy_eV": 4.37}, "unpaired_electrons": {"-1": 1, "-2": 0}, "capture_of_a_carrier": {"charge_before": -1, "captures": "electron", "zero_phonon_line_eV": 4.11, "relaxation_energy_eV": 1.56, "mean_phonon_energy_meV": 81, "huang_rhys_factor": null, "classical_barrier_to_nonradiative_capture_eV": 1.04, "emission_peak_if_radiative_eV": 2.55, "emission_width_at_300_K_eV": 0.87}}, "structure": {"cell": {"a": 8.122, "b": 16.041, "c": 3.534, "beta": 100.77}, "sites": [["Ca", "2a", 0, 0, 0], ["Ca", "4b", 0.112, 0.3824, 0.2933], ["Ca", "4b", 0.235, 0.1783, 0.6357], ["B", "2a", 0.3542, 0, 0.6758], ["B", "4b", 0.4194, 0.304, 0.0495], ["O", "2a", 0.1822, 0, 0.5869], ["O", "4b", 0.0569, 0.1453, 0.06], ["O", "4b", 0.2639, 0.3272, 0.8476], ["O", "4b", 0.4321, 0.2282, 0.2368], ["O", "4b", 0.4413, 0.0742, 0.7212], ["F", "2a", 0.7952, 0, 0.3928]], "relaxed_in": "r²SCAN", "starting_structure": "a measured one from the Crystallography Open Database"}, "ground_state": {"method": "r²SCAN", "program": "our DFT code", "energy_above_hull_meV_per_atom": 4, "magnetic_order": "none"}, "notes_on_the_results": {"notes": ["Charges from +2 to −2 were calculated, in a supercell of 72 atoms whose images lie 9.7 Å apart. There, at one mean-value k-point, away from Γ, VASP relaxed 44 defect structures with PBEsol, and then, with r²SCAN, the best at each charge that the defect held. A relaxation stops, often at its first step in the second functional, once it is predicted to gain under 4 meV more in the first or 8 meV in the second, and that gain is counted. One that runs out of steps may have up to 50 meV left. The size correction (after Kumagai and Oba) uses a static permittivity of 7.2 to 14.9 by axis. Of three sites it is on the one that is lowest at a charge of −2, by 0.18 and 0.26 eV in PBEsol. Its other charges were started only there, and on another site its levels may differ.", "Aligned by the mean electrostatic potential, HSE06's valence-band top lies 0.81 eV below r²SCAN's, and its conduction-band bottom 0.34 eV above r²SCAN's, whose gap is 4.90 eV with the supercell's settings. Unless it is said below, a deep level stays put while those edges move, so its depth changes by that edge's shift.", "The level (0/−1) isn't given: a further hole may well be held like the one before it, but this method can't show how deeply. At the level (−1/−2) the hole is localised on a pair of O that were 2.37 Å apart. Its energy is taken from the orbital that it empties, in the distorted cell with that orbital filled, since r²SCAN would spread it out, and moves with the valence-band top from r²SCAN to HSE06.", "At a charge of −2, its 5 nearest O (at first 2.28 to 2.35 Å away) move by 0.2 to 0.6 Å outwards, and its nearest F (at first 2.39 Å away) moves about 0.25 Å outwards. At a charge of +1, with one unpaired electron and 65% of the atoms' spin on one O, one O atom nearby moves 1.9 Å, and then has 1 O at 1.35 Å, while one other O atom moves 1.0 Å. At a charge of +2, with two unpaired electrons and 92% of the atoms' spin on two O, one O atom nearby moves 1.8 Å towards the site, and then has 1 O at 1.23 Å, while one other O atom moves 1.0 Å. At a charge of −1 the defect has the localised hole. It is shared by two O, which close from 2.37 to 2.18 Å and hold 64% and 28% of its orbital.", "These energies put the crystal 4 meV per atom above its competing phases of other formulas, which is within the functional's error, so it is taken as level with them, which narrows the chemical potentials' range or fixes them.", "At a charge of −1 the defect can capture an electron from the conduction-band bottom, which frees 4.11 eV. The atoms then move, by 6.0 amu^½ Å in mass-weighted distance, and give 1.56 eV to phonons, so the emission peaks at 2.55 eV. Of that relaxation, 0.51 eV is the correction for the cell's size, mostly for the ions' polarisation beyond it. The motion and its forces are only those within the cell. By the forces that set off that motion, the phonons' mean energy is 81 meV, and so the Huang–Rhys factor is 19. That makes the band 0.84 eV wide at half its height in the cold, and 0.87 eV at 300 K. The two states' parabolas cross 1.0 eV up, which is the classical barrier to capture without light. Any error in HSE06's gap passes into these energies. Stiff modes rule the phonons' mean energy, and far softer ones the atoms' motion, so that Huang–Rhys factor can't be trusted. In our tests in GaN, this method's emission peaks were 0.15 to 0.9 eV too low.", "At a charge of 0 at least one starting structure didn't settle, or rearranged the whole cell, and is left out. At a charge of 0 or above, the vacancy's holes can bond the anions around it in many ways. So further starting structures brought those anions together, or moved one towards the empty site. The most promising new structures, if any, were also relaxed in r²SCAN, and count where it finds them clearly lower. A still lower one isn't ruled out.", "These further numbers aren't settled. By r²SCAN's own states, at +2, +1, 0, −1 and −2, without the trapped one, (+1/−2) lies 1.11 eV above the valence-band top, and the metastable (0/−1) lies 1.21 eV above the valence-band top. A carrier in a wide orbital is counted from its band edge there, and moves with it from r²SCAN to HSE06. The energy of so spread a hole depends on the cell. At its one k-point, the perfect crystal's highest filled level lies 0.09 eV below the valence-band top.", "By this method a hole also traps itself in the perfect crystal, by 1.04 eV, so no more than the rest of its depth binds it to the defect. Whether a charge more positive than 0 is stable isn't known, since that turns on an energy that this method can't give.", "These numbers aren't settled, and are only for information. The charges that came out stable are +2, +1, −1 and −2. With the Fermi level at the valence-band top, the formation energy came out at 4.11 eV or less at a charge of 0. A bound isn't a run's energy, but that of the next charge with a weakly bound carrier added. Counted from the valence-band top, the runs put the level (+2/+1) at 0.12 eV and the level (+1/−1) at 0.70 eV.", "F₂ and O₂ are taken as no richer than at 1000 K and 1 bar, and all else is at 0 K. With the Fermi level less than 2.90 eV below the conduction-band bottom its energy is below zero, so it would form until it had pushed the Fermi level back."]}, "run_times": {"this_property": ["Our DFT code, r²SCAN single point (18 atoms, 48 k-points): 20 s on 4 vCPUs (Intel Xeon).", "Our DFT code, HSE06 single point with band energies (18 atoms, 24 k-points, bands at 1 k-point): 33 s on 16 vCPUs (AMD EPYC).", "Our DFT code, r²SCAN single point with band energies (18 atoms, 81 k-points, bands at 4 k-points): 35 s on 4 vCPUs (Intel Xeon).", "Our DFT code, r²SCAN DFPT Γ-point phonons, permittivity and Born charges with their ground state (18 atoms, 48 k-points, further k-points of its own for the field's response): 5 s on one H100 GPU.", "pydefect, finite-size charge corrections, 42 runs: 2 to 4 s each on 4 vCPUs, summing to 1.7 min.", "Its runs, timed or not, include those on the perfect crystal, and any on an element, but not those behind its hull of competing phases."]}}